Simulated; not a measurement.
{"formula": "LaTe3", "space_group": "Cmcm", "property": "relaxed structure and ground state", "method": {"name": "rVV10", "program": "VASP 6.6.1", "in_general": "The crystal is relaxed with density functional theory in VASP, a plane-wave PAW code, using rVV10, a nonlocal van der Waals functional, with spin. DFT starts from a learned potential's guess (PET-MAD or PET-OMat) where that lies near the starting structure, and from the starting structure too where the guess goes far. A few collinear magnetic orders are tried wherever a moment survives, and the relaxation keeps the starting symmetry unless such an order lowers it. All this is at 0 K, for perfectly ordered crystals, without zero-point energy, spin–orbit coupling or a Hubbard U. VASP gives the energies, forces and stresses, and our own optimiser moves the atoms and the cell, with the stress corrected for the finite cutoff."}, "values": {"volume_Å3_per_atom": 33.78, "density_g_per_cm3": 6.41, "formation_energy_eV_per_atom": -1.047, "band_gap_eV": 0.0, "magnetic_order": "none"}, "structure": {"cell": {"a": 4.485, "b": 26.866, "c": 4.485}, "sites": [["La", "4c", 0, 0.1692, 0.25], ["Te", "4c", 0, 0.2956, 0.25], ["Te", "4c", 0, 0.5705, 0.25], ["Te", "4c", 0, 0.9297, 0.25]], "relaxed_in": "rVV10", "starting_structure": "a calculated one from the Materials Project", "before_relaxation": {"space_group": "Cmcm", "cell": {"a": 4.428, "b": 27.172, "c": 4.431}, "sites": [["La", "4c", 0, 0.1705, 0.25], ["Te", "4c", 0, 0.295, 0.25], ["Te", "4c", 0, 0.5734, 0.25], ["Te", "4c", 0, 0.9265, 0.25]]}}, "notes_on_the_results": {"notes": ["Relaxed LaTe₃: space group Cmcm, 8 atoms in the primitive cell, 33.78 Å³ per atom, 6.41 g/cm³", "Neighbours: La has 9 Te at 3.31 to 3.48 Å. Te1 has 5 La (4 at 3.31 and 1 at 3.40 Å). Te2 has 4 Te at 3.17 Å and 2 La at 3.47 Å. Te3 has 4 Te at 3.17 Å and 2 La at 3.48 Å.", "The strongest bonds, judged by their lengths, form layers, and the shortest contact between those is Te–Te at 4.39 Å.", "Formation energy: −1.047 eV per atom, from double hcp La (space group P6_3/mmc) and trigonal Te (space group P3_121).", "Magnetism: no moments. No lower state came from starting with parallel spins.", "Band gap (rVV10): none, so it is a metal. The density of states at the Fermi level, averaged over about 0.1 eV, is 0.26 per eV per atom."]}, "run_times": {"this_calculation": ["VASP, rVV10 single point, 3 runs (8 atoms, light settings): from 68 s (20 k-points, spin-polarised) to 2.0 min (96 k-points, spin-polarised) on 16 vCPUs, summing to 4.4 min.", "The learned potential PET-OMat, finite-difference Hessian to precondition DFT's relaxation, 2 runs (8 atoms): 7 to 8 s each on 4 vCPUs (Intel Xeon).", "VASP, rVV10 relaxation, 2 runs (8 atoms): 6.6 min (243 k-points, 4 steps) and 7.8 min (80 k-points, 5 steps) on 16 vCPUs.", "VASP, rVV10 single point with band energies (8 atoms, 243 k-points, bands at 96 k-points): 2.8 min on 16 vCPUs (Intel Xeon).", "Together these used 5.8 vCPU-hours."]}}